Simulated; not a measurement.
{"formula": "Fr2LiEuBr6", "space_group": "Fm-3m", "property": "magnetic ordering temperature, exchange couplings and magnons", "method": {"name": "r²SCAN+U (U = 5.4 eV on Eu) linear response, with a classical Monte Carlo", "program": "The DFT code and UppASD 6.0.2", "known_error": "Our tests had too few crystals with such spins to give its error."}, "notes": ["These values belong to the calculated collinear order, which may well not be the real one, and another order would have others.", "The spins are turned slightly, with all the electrons free to relax, and the energy is mapped on E = −Σ J e·e over pairs of unit vectors, so a positive J favours parallel spins.", "The response is on a k-mesh of 49 points, with 212 empty bands and a smearing of 0.05 eV.", "The Curie–Weiss temperature is much rougher than an ordering temperature, and can have the wrong sign where couplings compete.", "With the same couplings, quantum spins S would have mean-field and Curie–Weiss temperatures (S + 1)/S times as large as these classical ones.", "The model leaves out the spins' dipolar energy, which matters where they order at a few kelvin.", "With a U the couplings and magnons may still be too strong. Classical spins order too low, which can hide that in the temperature.", "The values leave out spin–orbit coupling.", "The remaining notes are on the crystal's structure and ground state.", "Nearly all the compounds of Fr from which the hull is built are copies of like elements' compounds, so a missing competing phase is likelier than usual.", "r²SCAN puts Eu's filled 4f levels too high, which narrows the gap of a compound of divalent Eu or closes it, and its volume can be 5% too small. It also binds trivalent Eu too weakly, by about 0.6 eV for each Eu atom beyond its usual error, in our test against measurement.", "Beside the open 4f shell of trivalent Ce, Eu or Yb, the gap in r²SCAN+rVV10 usually opens at the 4f levels, and was 4 to 8 times too narrow in our tests on five oxides.", "r²SCAN+rVV10 can choose the wrong magnetic order, or give one to a crystal that really has none."], "caution": "Some of these results are doubtful; see the notes after them.", "structure": {"cell": {"a": 11.102}, "sites": [["Fr", "8c", 0.25, 0.25, 0.25], ["Li", "4a", 0, 0, 0], ["Eu", "4b", 0.5, 0.5, 0.5], ["Br", "24e", 0.2445, 0, 0]], "relaxed_in": "r²SCAN+rVV10", "starting_structure": "a guess, made by putting other elements into another crystal's structure, with its cell estimated from like compounds, by learned potentials and a fit to DFT's volumes"}, "values": {"neel_temperature_K": null}, "ground_state": {"method": "r²SCAN+rVV10", "program": "dft", "energy_above_hull_meV_per_atom": 0, "magnetic_order": "antiferromagnetic"}, "notes_on_the_results": {"notes": ["None of the figures below is given as a value, since its Eu has the moment of the trivalent ion, whose real orbital moment cancels its spin, so that the real crystal may lack the model's spins on Eu.", "In this calculation it is an insulator, with a gap of 0.63 eV. That is judged on a k-mesh, between whose points so narrow a gap may close. Its spins are Eu 5.99 μB, with what they induce around them.", "The chief couplings in meV, each with the first atom's number of such neighbours and how their spins lie: Eu–Eu −0.15 (6 at 7.85 Å, opposed), −0.02 (6 at 7.85 Å, parallel).", "All of one atom's couplings add up to: Eu +0.81 meV. In such a sum each counts as positive where it favours this order. The model fades them out between 7 and 14 Å, and each sum is of the faded ones, though the chief couplings are given whole. Pairs that the crystal's symmetry relates have different couplings in this order, which no Heisenberg model on a rigid lattice would give. One cause may be that the order strains the cell, so that the pairs' lengths differ from those listed by up to 0.05 Å. The couplings are therefore averaged for all but the magnons, and then add up to: Eu +0.01 meV. In the model, parallel spins lie 0.49 meV per spin above this order, with the structure held.", "Cooled in UppASD, the model ends in a spiral or canted state, 0.16 meV per spin below this order. That gain is 98.2% of the cooled state's energy. In that state the Eu–Eu pairs at 7.85 Å that are parallel in this order have a mean cosine of −0.33, and the Eu–Eu pairs at 7.85 Å that are opposed in this order have a mean cosine of −0.33.", "In a classical Monte Carlo (UppASD) the cooled state orders at 0.41 K, against 1.3 K in mean field. That state isn't the collinear order that was calculated. Couplings from small turns may not hold so far from the calculated order, so they suggest only that turning some spins would lower it. In one direction the order has next to no stiffness, so the Monte Carlo's figure depends much on the shape of the sample that was simulated, and isn't given as a value. The Curie–Weiss temperature is −3.8 K for these classical spins.", "In our tests this response put near neighbours' couplings up to about 4 meV too far in favour of the order that it started from. With couplings as weak as these, that can decide whether the order is stable, and raise its temperature and its magnons' energies and speeds.", "The remaining notes are on the crystal's structure and ground state.", "Its Eu has a moment of about 6 μB, which marks it as trivalent, or nearly so. The real trivalent ion has no moment in its ground state, since its orbital moment, which is left out here, cancels its spin. r²SCAN+rVV10 also puts its one empty majority-spin 4f level at or just above the Fermi level, which closes any real gap or makes it far too narrow.", "The spins lie 7.8 Å or more apart and hardly couple, so they would be paramagnetic at all but the lowest temperatures.", "A distortion to a lower symmetry strains the crystal by up to 1.2%, which is averaged out in the structure that is given."]}, "run_times": {"this_property": ["r²SCAN+U single point (20 atoms, 25 k-points, spin-polarised, light settings): 87 s on 4 vCPUs (Intel Xeon).", "r²SCAN+U single point with exchange couplings (20 atoms, 49 k-points, spin-polarised): 5.6 min on 32 vCPUs (Intel Xeon).", "UppASD, classical Heisenberg Monte Carlo temperature scan with the model's ground state and spin waves (2 spins and 42 couplings per cell, supercells of some thousands of spins): 29 s on 16 vCPUs (AMD EPYC).", "Together these used 3.2 vCPU-hours."]}}